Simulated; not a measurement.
{"formula": "MoOF3", "space_group": "Cm", "property": "piezoelectric response", "method": {"name": "r²SCAN+U+rVV10 (U = 2.7 eV on Mo), from the Berry phases and stresses of strained cells, the Born charges and the vibrations at Γ, at 0 K, with those charges from Berry phases, and with the electronic permittivity in HSE06, in its magnetic order and averaged over that order's domains", "program": "dft", "known_error": "In our tests of r²SCAN on three crystals like wurtzite, d₃₃ was 2 to 20% from the measured one, and a soft crystal's coefficients, or those whose electrons' and atoms' parts largely cancel, can be much further off; none of those tests was on a magnet."}, "notes": ["Perturbation theory here doesn't take r²SCAN with spin, so the electronic permittivity, on which k² and g rest in part, is HSE06's. In our tests HSE06's electronic permittivity was 5% below the measured one in MnO, and 7 to 25% below PBEsol+U's in four oxides.", "The coefficients are the independent ones of one structural domain, in Voigt's notation, with x along a and y in the plane of a and b. e is for a held strain, and d for a free crystal. Both change sign in the inverted crystal.", "The remaining notes are on the crystal's structure and ground state.", "r²SCAN+U+rVV10 can choose the wrong magnetic order, or give one to a crystal that really has none.", "With a U, an order of the d orbitals can distort a crystal far more than it really does."], "caution": "Some of these results are doubtful; see the notes after them.", "structure": {"cell": {"a": 5.554, "b": 8.031, "c": 5.56, "beta": 90.1}, "sites": [["Mo", "2a", 0, 0, 0], ["Mo", "2a", 0.4527, 0, 0.501], ["O", "2a", 0.1994, 0, 0.2407], ["O", "2a", 0.2005, 0, 0.7599], ["F", "2a", 0.7046, 0, 0.2515], ["F", "2a", 0.7093, 0, 0.7652], ["F", "4b", 0.4223, 0.2769, 0.0099], ["F", "4b", 0.4543, 0.2342, 0.5099]], "relaxed_in": "r²SCAN+U+rVV10 (U = 2.7 eV on Mo)", "starting_structure": "a calculated one from the Alexandria database"}, "values": {"largest_longitudinal_e_C_per_m2": 5.5, "largest_longitudinal_d_pC_per_N": 28.7, "largest_shear_d_pC_per_N": 30.8, "size_of_hydrostatic_d_pC_per_N": 15.2, "largest_longitudinal_g_mV_m_per_N": 72.3, "largest_thickness_coupling_k2_percent": 39.1, "largest_shear_thickness_coupling_k2_percent": 29.5, "largest_clamped_film_e31f_C_per_m2": 1.47, "largest_harvesting_figure_GPa": 22.3, "e_C_per_m2": {"e11": 1.98, "e12": -0.18, "e13": 2.08, "e15": -1.48, "e24": 0.01, "e26": -0.1, "e31": -1.73, "e32": 0.13, "e33": -1.84, "e35": 2.46}, "d_pC_per_N": {"d11": 8.4, "d12": -8.1, "d13": 9.9, "d15": -17.8, "d24": 0.2, "d26": -3.6, "d31": -8.2, "d32": 7.0, "d33": -10.1, "d35": 26.4}, "elastic_constants_GPa": {"C11": 176, "C12": 10.1, "C13": 110, "C22": 47.6, "C23": 10.5, "C33": 179, "C44": 27.5, "C55": 113, "C66": 27.0, "C15": 28.2, "C25": -0.6, "C35": 29.8, "C46": -1.8}}, "ground_state": {"method": "r²SCAN+U+rVV10", "program": "dft", "energy_above_hull_meV_per_atom": 2, "magnetic_order": "antiferromagnetic"}, "notes_on_the_results": {"notes": ["Those differ slightly, which adds to the error of any difference between the runs, and can by itself fail a check.", "The longitudinal e is largest in size along (x, y, z) = (−0.68, 0.00, 0.73), at −5.50 C/m². Of that, +0.17 comes from the electrons with the atoms held, and −5.67 from the atoms' shifts.", "A plate's most nearly longitudinal thickness vibration has a coupling k² of up to 39.1%, with the plate's normal along (x, y, z) = (−0.71, 0.00, 0.70). Along it, the static permittivity with the cell held is 26.6, and the stiffness against stretching is 199 GPa. A shear thickness vibration's k² is up to 29.5%, with the normal along (x, y, z) = (0.07, 0.00, 1.00). Its motion is along (x, y, z) = (0.92, 0.00, −0.38), with an e of 2.67 C/m² in size and a stiffness at zero field of 95.5 GPa. The static permittivity along that normal is 20.1.", "In a film that its substrate holds in the plane, the transverse coefficient e₃₁,f, which is the charge on its faces for a stretch in the plane, is up to 1.47 C/m² in size, with the film's normal along (x, y, z) = (0.45, 0.00, 0.89). With that normal, e₃₁,f is −1.47 C/m² for a stretch along (x, y, z) = (0.89, 0.00, −0.45), against +0.05 for one across that. Of the −1.47, +0.20 comes from the electrons with the atoms held, and −1.67 from the atoms' shifts. The harvesting figure e₃₁,f²/ε is up to 22.3 GPa, with the normal along (x, y, z) = (0.00, 0.93, 0.36), where e₃₁,f is 1.19 C/m² in size and the film's relative permittivity is 7.2.", "In size, the largest longitudinal d is 28.7 pC/N, along (x, y, z) = (−0.66, 0.00, 0.75). The largest voltage coefficient g of a plate with electrodes on its faces, which is d over the free crystal's permittivity, both along its normal, is 72.3 mV m/N, along (x, y, z) = (−0.72, 0.00, 0.69). The largest shear coefficient of any cut is 30.8 pC/N in size, with the field along (x, y, z) = (−0.57, −0.57, 0.59), and the shear in a plane that contains the field. The hydrostatic coefficient, which is the polarisation that an equal pressure on all sides gives, is 15.2 pC/N in size.", "For comparison, the crystal was relaxed again and calculated wholly in PBEsol, with a U of 4.38 eV on Mo, without dispersion forces. Its volume there is 11.6% larger. Its gap on the k-mesh is then 1.50 eV. That gives a largest longitudinal e of 5.05 C/m² and d of 41.3 pC/N. That relaxation, and any run in PBEsol with phonons or Berry phases, count in this record's times, but not in its values.", "The remaining notes are on the crystal's structure and ground state.", "The crystal's relaxation began in space group Cmcm with 10 atoms in the primitive cell, and didn't keep that symmetry.", "The gap in r²SCAN+U+rVV10 may be too narrow, but a U on Mo or W can also open a gap in a crystal that is really a metal."]}, "run_times": {"this_property": ["r²SCAN+U+rVV10 finite-difference Γ-point phonons with their ground state (20 atoms, 112 k-points, spin-polarised): 24 min on 16 vCPUs (AMD EPYC).", "r²SCAN+U+rVV10 single point with Berry-phase polarisation, 74 runs (20 atoms, spin-polarised): from 25 s to 78 s (both of those: 200 k-points) on 16 vCPUs, summing to 70 min.", "HSE06 single point (20 atoms, 40 k-points, spin-polarised): 9.6 min on 16 vCPUs (AMD EPYC).", "HSE06 DFPT permittivity and Born charges with their ground state (20 atoms, 40 k-points, further k-points of its own for the field's response, spin-polarised): 10 min on 32 vCPUs (AMD EPYC).", "r²SCAN+U+rVV10 finite-difference Γ-point phonons with their ground state (20 atoms, 420 k-points, spin-polarised): 5.4 h on 16 vCPUs (AMD EPYC).", "PBEsol+U single point, 4 runs (20 atoms, spin-polarised): from 14 s (24 k-points, light settings) to 24 s (40 k-points) on 4 vCPUs (AMD EPYC), summing to 76 s.", "PBEsol+U search for the lowest filling of the orbitals, 2 runs (20 atoms, 12 k-points, spin-polarised, light settings): 12 to 54 s each on 4 vCPUs (AMD EPYC).", "PBEsol+U relaxation, 3 runs (20 atoms, spin-polarised): from 14 s (40 k-points, 2 steps) to 38 s (40 k-points, 14 steps) on 16 vCPUs (AMD EPYC), summing to 85 s.", "PBEsol+U single point with band energies, 2 runs (20 atoms, 168 k-points, spin-polarised): 34 s (bands at 54 k-points) and 53 s (bands at 143 k-points) on 16 vCPUs (AMD EPYC).", "PBEsol+U DFPT Γ-point phonons, permittivity and Born charges with their ground state (20 atoms, 60 k-points, further k-points of its own for the field's response, spin-polarised): 3.2 min on 16 vCPUs (AMD EPYC).", "PBEsol+U DFPT Γ-point phonons with their ground state (20 atoms, 240 k-points, spin-polarised): 10 min on 16 vCPUs (AMD EPYC).", "PBEsol+U single point with Berry-phase polarisation, 13 runs (20 atoms, 175 k-points, spin-polarised): 26 to 37 s each on 16 vCPUs (AMD EPYC), summing to 6.5 min.", "Together these used 125 vCPU-hours."]}}